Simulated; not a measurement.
{"formula": "Cu2HfTe2S", "space_group": "C2/m", "property": "electric field gradients and quadrupole couplings", "method": {"name": "r²SCAN", "program": "dft", "known_error": "In our tests on 74 crystals, 83 quadrupole couplings of various elements lay typically 10% from the measured ones, and within 25% four times in five, though small ones can be far off."}, "notes": ["The gradients are for atoms at rest. Vzz is the tensor's principal value of largest size. A coupling is the size of eQVzz/h, for the isotope's tabulated quadrupole moment Q (Stone, IAEA, INDC(NDS)-0833, 2021). A site's number counts its element's sites in the structure's order.", "Spin–orbit coupling is left out, which can move the gradients at and beside Hf and Te. In our tests it moved some heavy elements' by next to nothing, and Bi's in Bi₂Se₃ by over half.", "The remaining notes are on the crystal's structure and ground state.", "r²SCAN puts Cu's and Ag's filled d levels too high, so such a compound's gap is typically 0.6 to 1.1 eV too narrow, and can close."], "structure": {"cell": {"a": 20.422, "b": 3.977, "c": 7.238, "beta": 103.85}, "sites": [["Cu", "4i", 0.0536, 0, 0.1445], ["Cu", "4i", 0.2872, 0, 0.5806], ["Hf", "4i", 0.3565, 0, 0.9692], ["Te", "4i", 0.0689, 0, 0.7899], ["Te", "4i", 0.2511, 0, 0.2164], ["S", "4i", 0.403, 0, 0.6972]], "relaxed_in": "r²SCAN", "starting_structure": "a calculated one from the Open Quantum Materials Database"}, "values": {"sites": {"Cu1": {"Vzz_1e21_V_per_m2": 3.73, "asymmetry": 0.38, "Vzz_axis": "at 85° to its shortest bond (to S)", "isotope": "63Cu", "quadrupole_coupling_size_MHz": 19.8, "highest_NQR_line_MHz": 10.2}, "Cu2": {"Vzz_1e21_V_per_m2": -3.55, "asymmetry": 0.69, "Vzz_axis": "towards a neighbouring S", "isotope": "63Cu", "quadrupole_coupling_size_MHz": 18.9, "highest_NQR_line_MHz": 10.2}, "Hf": {"Vzz_1e21_V_per_m2": -16.4, "asymmetry": 0.09, "isotope": "177Hf", "quadrupole_coupling_size_MHz": 1335, "highest_NQR_line_MHz": 286}, "Te1": {"Vzz_1e21_V_per_m2": 15.9, "asymmetry": 0.67}, "Te2": {"Vzz_1e21_V_per_m2": -10.9, "asymmetry": 0.57}, "S": {"Vzz_1e21_V_per_m2": -8.21, "asymmetry": 0.07, "isotope": "33S", "quadrupole_coupling_size_MHz": 13.8, "highest_NQR_line_MHz": 6.9}}}, "ground_state": {"method": "r²SCAN", "program": "dft", "energy_above_hull_meV_per_atom": 53, "magnetic_order": "none"}, "notes_on_the_results": {"notes": ["By Löwdin's projections, Cu1's d orbitals hold 9.76 electrons, and dxy + dx²−y² − (dxz + dyz)/2 − dz² is +0.05, with z along the axis of Vzz; Cu2's d orbitals hold 9.80 electrons, and dxy + dx²−y² − (dxz + dyz)/2 − dz² is 0.00, with z along the axis of Vzz. These counts move charge from anions to cations, so they compare only between sites with like neighbours, and to about 0.03 electron. A positive imbalance makes Vzz more positive, but uneven p orbitals, which aren't counted, often outweigh it."]}, "run_times": {"this_property": ["r²SCAN single point with electric field gradients, 2 runs (12 atoms): 30 s (405 k-points) and 41 s (756 k-points) on 16 vCPUs (AMD EPYC).", "r²SCAN single point (12 atoms, 405 k-points): 41 s on 16 vCPUs (AMD EPYC).", "Together these used 30 vCPU-minutes."]}}